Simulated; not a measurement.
{"formula": "CaCO3", "space_group": "R-3c", "property": "quasiparticle band gap", "method": {"name": "G₀W₀ from r²SCAN, without phonons or spin–orbit coupling", "program": "dft", "known_error": "In our tests on 11 crystals to which it gave over 7 eV, G₀W₀ from r²SCAN missed the measured band gap by 0.45 eV on average and by up to 0.9, and was too wide in all five oxides and too narrow in three of four fluorides."}, "notes": ["Excitons absorb light below this gap: by some tens of meV in a covalent semiconductor, by up to several tenths of an eV in an oxide, and by 1 to 4 eV where molecular ions or separate groups, such as NO₂⁻ or VO₄³⁻, hold them.", "The DFT code gives the quasiparticle levels, and our own scripts extrapolate them in plane waves and k-points and interpolate them onto a denser mesh of k-points.", "Coordinates of k are in the reciprocal axes of the conventional cell."], "caution": "Some of these results are doubtful; see the notes after them.", "values": {"band_gap_eV": 8.76, "gap_type": "indirect", "valence_top_at": "zone-boundary point k = (0, 0.5, 1)", "conduction_bottom_at": "Γ", "least_direct_gap_eV": 9.08, "least_direct_gap_at": "Γ", "numerical_error_eV": 0.08, "quasiparticle_weight_at_valence_top": 0.8, "quasiparticle_weight_at_conduction_bottom": 0.87, "gap_between_the_same_states_in_r²SCAN_eV": 6.11, "gap_between_the_same_states_with_bare_exchange_eV": 16.2}, "structure": {"cell": {"a": 5.004, "c": 16.967}, "sites": [["Ca", "6b", 0, 0, 0], ["C", "6a", 0, 0, 0.25], ["O", "18e", 0.2571, 0, 0.25]], "relaxed_in": "r²SCAN", "starting_structure": "a measured one from the Crystallography Open Database"}, "ground_state": {"method": "r²SCAN", "program": "dft", "energy_above_hull_meV_per_atom": 0, "band_gap_eV": 5.8, "magnetic_order": "none"}, "notes_on_the_results": {"notes": ["In r²SCAN the conduction-band bottom is at a point near k = (0, 0, 1.07), where G₀W₀'s band is too near its own bottom to tell which is lower.", "In r²SCAN, G₀W₀'s two edge states lie 0.31 eV farther apart than r²SCAN's own band edges.", "On 64 k-points, with the screening and the empty bands cut off at 100 eV, G₀W₀'s gap is an unconverged 8.10 eV. Extrapolating the mesh, from 32 and 64 points, changes that by 0.00 eV. Extrapolating the basis, by runs with harder PAW files and cutoffs of up to 400 eV on a coarser mesh, and by a remainder that is fitted to higher cutoffs in small cells, changes it by +0.67 eV. The numerical error is about ±0.08 eV, mostly from the basis."]}, "run_times": {"this_property": ["G₀W₀@r²SCAN quasiparticle energies with their ground state, 5 runs (10 atoms): from 5 s (4 k-points, 310 bands, 100 eV screening cutoff) to 19 s (4×4×4 k-mesh, 310 bands, 100 eV screening cutoff) on 4 vCPUs (AMD EPYC), summing to 61 s.", "G₀W₀@r²SCAN quasiparticle energies with their ground state (10 atoms, 4 k-points, 2,260 bands, 400 eV screening cutoff): 15 s on 16 vCPUs (AMD EPYC).", "r²SCAN single point with band energies (10 atoms, 108 k-points, bands at 7 k-points): 6 s on 4 vCPUs (AMD EPYC).", "Together these used 8.5 vCPU-minutes."]}}